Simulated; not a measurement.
{"formula": "Zr2Ni2Rh", "space_group": "P4/mbm", "property": "Bader charges", "method": {"name": "r²SCAN, with Bader's analysis of the density", "program": "our DFT code", "known_error": "In our tests on over 100 crystals, our DFT code's and VASP's mean charges of an element differed by 0.01 e in the median, and by about 0.3 e at most, in perchlorates, where our DFT code's match a calculation with all the electrons."}, "notes": ["A Bader charge is not an oxidation state: in a salt it's usually smaller, and in an alloy it also counts how the atoms share the space.", "Our own script averages the atoms' charges, and gives any maximum of the density on a bond between two like atoms of a non-metal or metalloid to those atoms.", "Electrons between the atoms, as in an electride, count as an atom's unless the density has a maximum there."], "values": {"mean_charges_e": {"Zr": 1.6, "Ni": -1.05, "Rh": -1.1}, "mean_basin_volumes_Å3": {"Zr": 13.2, "Ni": 15.2, "Rh": 21.1}}, "structure": {"cell": {"a": 6.895, "c": 3.273}, "sites": [["Zr", "4g", 0.1797, 0.6797, 0], ["Ni", "4h", 0.3778, 0.8778, 0.5], ["Rh", "2b", 0, 0, 0.5]], "relaxed_in": "r²SCAN", "starting_structure": "a calculated one from the Alexandria database"}, "ground_state": {"method": "r²SCAN", "program": "our DFT code", "energy_above_hull_meV_per_atom": 67, "magnetic_order": "none"}, "run_times": {"this_property": ["Our DFT code, r²SCAN single point with Bader charges (10 atoms, 550 k-points): 24 s on 4 vCPUs (Intel Xeon)."]}}